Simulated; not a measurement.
{"formula": "K2Te", "space_group": "Fm-3m", "property": "the gap and the moments in HISS, a hybrid with two range separations", "method": {"name": "a middle-range hybrid, starting from the crystal as relaxed in r²SCAN+rVV10", "program": "dft", "run_in": "HISS", "in_general": "HISS has exact exchange only at middle range (Lucero et al., 2012). Spin–orbit coupling and zero-point motion are left out. Allowing for those, in our tests it usually beat HSE06 in main-group semiconductors above 1.5 eV (tetrahedral ones mostly within 0.3), copper and silver halides, and wide-gap ionic crystals, though there it stays too narrow. Narrower gaps were too wide, and transition-metal oxides' by up to 3 eV. The DFT code gives the levels and the moments, and our own scripts find the band edges among them.", "caveats": ["Spin–orbit coupling, which is left out, may narrow this gap. In our tests on 257 tellurides, pooled over methods from PBE and r²SCAN to hybrids and G₀W₀, it took 0.2 eV off the gap in the median, and up to 0.6.", "The authors of HISS fitted its three parameters partly to the band gaps of a small set of solids, and this crystal may have been among them."]}, "notes": ["The DFT code calculated the crystal as relaxed in r²SCAN+rVV10, with no atom moved, in HISS, which has exact exchange only at middle range, on PBE: at most 36%, where two electrons are 0.8 Å apart, and none where they meet or are far apart."], "values": {"band_gap_by_HISS_in_eV": 3.27, "excess_of_the_least_direct_gap_over_the_band_gap_by_HISS_in_eV": 0.05}, "structure": {"cell": {"a": 8.12}, "sites": [["K", "8c", 0.25, 0.25, 0.25], ["Te", "4a", 0, 0, 0]], "relaxed_in": "r²SCAN+rVV10", "starting_structure": "a measured one from the Crystallography Open Database"}, "notes_on_the_results": {"notes": ["Band gap (HISS): 3.27 eV, indirect, from L to Γ. The least direct gap is 3.32 eV, at Γ. Spin–orbit coupling, which is left out, may narrow this gap. In our tests on 257 tellurides, pooled over methods from PBE and r²SCAN to hybrids and G₀W₀, it took 0.2 eV off the gap in the median, and up to 0.6. r²SCAN+rVV10's own gap is 2.54 eV, and its least direct gap is 2.60 eV."]}, "run_times": {"this_calculation": ["HISS single point with band energies (3 atoms, 4×4×4 k-mesh, bands at 1 k-point): 7 s on 16 vCPUs (AMD EPYC)."]}}